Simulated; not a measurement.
{"formula": "MnTe2", "space_group": "Pnnm", "property": "Bader charges", "method": {"name": "r²SCAN, with Bader's analysis of the density", "program": "our DFT code", "known_error": "In our tests on over 100 crystals, our DFT code's and VASP's mean charges of an element differed by 0.01 e in the median, and by about 0.3 e at most, in perchlorates, where our DFT code's match a calculation with all the electrons."}, "notes": ["A Bader charge is not an oxidation state: in a salt it's usually smaller, and in an alloy it also counts how the atoms share the space.", "Our own script averages the atoms' charges, and gives any maximum of the density on a bond between two like atoms of a non-metal or metalloid to those atoms.", "Electrons between the atoms, as in an electride, count as an atom's unless the density has a maximum there.", "The values leave out spin–orbit coupling.", "The remaining notes are on the crystal's structure and ground state.", "r²SCAN can give a metal moments that are too large, or that the real one lacks, and can choose the wrong order.", "r²SCAN's large moments on Mn made several metals' volumes over 5% too large in our tests."], "caution": "The crystal's structure or ground state is in some doubt; see the notes after the results.", "values": {"mean_charges_e": {"Mn": 0.98, "Te": -0.49}, "mean_basin_volumes_Å3": {"Mn": 14.1, "Te": 35.7}}, "structure": {"cell": {"a": 5.734, "b": 6.958, "c": 4.287}, "sites": [["Mn", "2a", 0, 0, 0], ["Te", "4g", 0.1937, 0.3785, 0]], "relaxed_in": "r²SCAN", "starting_structure": "a calculated one from the Materials Cloud three-dimensional crystals database, as copied in the data set Massive Atomic Diversity"}, "ground_state": {"method": "r²SCAN", "program": "our DFT code", "energy_above_hull_meV_per_atom": 26, "magnetic_order": "antiferromagnetic"}, "notes_on_the_results": {"notes": ["The remaining notes are on the crystal's structure and ground state.", "The crystal lies 26 meV per atom above another structure of this formula, a measured one (COD 1011352) in space group Pa-3."]}, "run_times": {"this_property": ["Our DFT code, r²SCAN single point with Bader charges (6 atoms, 480 k-points, spin-polarised): 40 s on 16 vCPUs (AMD EPYC)."]}}